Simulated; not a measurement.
{"material": "amorphous SiO₂/largely crystalline HfO₂ with an oxide layer of 50% Nd and 50% U, at 3.6×10¹⁴ cations/cm²", "family": "thinner and thicker dipole layers between amorphous silica and largely crystalline hafnia", "design": {"dopant": "U", "codopant": "Nd", "share": 50, "cations": 4}, "added_cations_1e14_per_cm2": {"Nd": 1.81, "U": 1.81}, "method": "Learned potentials made this structure. NEP89 quenched the two films, and PET-MAD relaxed them, and then, with every mass set to 25 u, melted the middle of the stack at 5000 K, held it at 3200 K for 4.5 ps, cooled it to 1400 K in 9 ps and then to 100 K, and relaxed it. r²SCAN in our DFT code at 500 eV (PAW, Γ point, dipole correction) then relaxed it for up to 12 steps, towards 0.12 eV/Å. Atoms tagged 0 stayed where the potentials put them, and those tagged 2 moved as one body. The undoped stacks' and crystalline oxides' values were calculated beforehand in our DFT code, with the same PAW files. A threshold shift is the vacuum step of a blank, which is the same stack with a layer of HfO₂, less this stack's. The learned potential is poor for open 4f shells, so it melted La in place of Nd, and only the DFT relaxation tells the two apart. There Nd is trivalent, with its 4f electrons held in the core, so their levels are left out of the gap. The blank's layer has as many cations as this one. What HSE06 adds to the blank is taken from a blank with eight. No cell was tested for whether bonds still join the silica to the hafnia.", "check_against_measurements": "At this dose the method failed its check. With La, Al and Y, mean shifts from the blank were 0.165 V off, where predicting no shift gives 0.166, though the three came out in the measured order. From the stack with no layer, which wasn't the check's zero, they were 0.05 V off. The measured values were interpolated or scaled from other doses, and the other elements and quantities are unchecked at this one. No measured shift was compared for Nd. No measured shift was compared for U.", "limits": "There is no silicon channel, gate metal or fixed charge, and the layer was put at the interface by hand. The potentials have no explicit long-range electrostatics. PET-MAD's energies favour large dipoles more than r²SCAN's do, so it probably exaggerates differences between layers. The slab's free faces can set its gap. The melt's height is fixed by an assumed volume for each oxide, which the added thickness mostly repeats.", "note": "This is one small glass. Its step scatters from glass to glass by 0.6 to 1.2 V, depending on the layer, so only the mean of many is a prediction. A state's shares are as our DFT code divides it among the atoms, and another division would give other shares.", "caution": "Some of these results are doubtful; see the notes after them.", "zero_of_the_shifts": "The blank only adds HfO₂ to HfO₂, which should shift nothing, yet its vacuum step lies 0.21 ± 0.05 V from that of the stack with no layer, for an unknown cause. So the zero of these shifts is unsure by about that much, and those from the blank were mostly more negative than the measured ones.", "threshold_shift_of_all_cells_V": {"mean": -0.228, "standard_error": 0.063, "cells": 125, "mean_from_the_stack_with_no_layer": -0.016}, "r2SCAN": {"vacuum_step_hafnia_less_silica_eV": -1.841, "slab_gap_eV": 1.713, "highest_filled_state_shares": {"O": 0.92, "Si": 0.01, "Hf": 0.03, "Nd": 0.03, "U": 0.01}, "lowest_empty_state_shares": {"O": 0.11, "Si": 0.0, "Hf": 0.01, "Nd": 0.0, "U": 0.88}, "threshold_shift_V": 0.722, "largest_force_left_eV_per_angstrom": 0.401, "dopants": {"Nd": {"effective_coordination_number": 3.94, "oxygen_bond_angstrom": 2.28, "share_of_its_oxygens_on_Si": 0.38, "share_of_its_oxygens_on_Hf": 0.62}, "U": {"effective_coordination_number": 4.71, "oxygen_bond_angstrom": 2.067, "share_of_its_oxygens_on_Si": 0.0, "share_of_its_oxygens_on_Hf": 0.7}}, "Si_O_Si_bridges": 47, "oxygens_on_one_Si": 2, "O_O_bonds": 0}, "HSE06_on_that_structure": {"vacuum_step_hafnia_less_silica_eV": -1.913, "slab_gap_eV": 3.082}, "structure_from_the_learned_potentials": {"cell_angstrom": [10.5, 10.5, 28.0], "elements": "O O O O Si O O Si O O O Si O O Si O O Si O O O O O O O O O O Si O Si O Si O O Si O Si O O O O Si O Si O O Si O O Si Si Si O O Si O O O O O Si Si O Si Si O Si Si Si O O O O O O O O O O O Hf Hf O Hf Hf O O O O O O O O O O O O O Hf O Hf O Hf O O O Hf O O O O Hf O O O O O Hf O Hf O Hf Hf Hf Hf Hf Hf Hf Hf O O O Hf Hf O O Hf O O O Hf O Hf O O O Nd Nd O U O O O U O O", "tags": "1011110101001111001100110100100110001000100101010101011100000001010010011121111122212121112221212222221212111222111122121121111121221222222211121111111111111", "positions_angstrom": [[1.292, 1.915, 9.77], [8.316, 8.392, 5.262], [4.856, 4.214, 11.893], [1.06, 0.329, 11.834], [1.37, 1.87, 11.412], [8.626, 4.696, 12.01], [6.318, 6.711, 5.084], [4.063, 1.043, 11.898], [1.421, 1.264, 5.338], [6.557, 0.625, 9.967], [6.534, 1.057, 5.763], [5.37, 5.598, 5.776], [4.85, 9.026, 10.007], [4.338, 5.121, 9.4], [8.537, 8.827, 11.31], [8.118, 2.16, 11.573], [9.181, 1.003, 5.404], [1.27, 0.757, 8.635], [7.784, 10.09, 12.014], [5.674, 1.476, 12.27], [0.269, 9.429, 5.539], [5.67, 9.144, 5.571], [8.065, 7.412, 11.996], [3.18, 7.414, 8.888], [2.613, 5.385, 7.379], [6.601, 5.739, 10.598], [7.86, 4.992, 7.94], [8.038, 2.604, 7.121], [5.029, 5.372, 10.866], [3.978, 0.631, 5.539], [2.709, 4.539, 5.995], [9.108, 6.164, 9.902], [3.641, 7.994, 10.319], [3.137, 3.019, 6.292], [5.168, 0.045, 7.836], [8.206, 8.943, 8.163], [1.117, 9.838, 9.39], [0.126, 0.5, 5.921], [1.202, 4.577, 5.402], [2.591, 0.856, 7.708], [2.841, 2.155, 12.063], [9.595, 8.329, 7.584], [6.825, 8.054, 5.845], [4.29, 6.846, 11.296], [2.78, 1.459, 6.207], [4.026, 0.892, 10.244], [8.992, 4.563, 5.6], [8.075, 5.999, 11.167], [10.44, 6.802, 5.61], [3.867, 10.225, 12.751], [10.389, 5.257, 6.083], [1.043, 9.468, 10.97], [3.793, 6.082, 8.219], [10.149, 8.781, 11.372], [9.373, 3.618, 9.717], [7.041, 0.959, 11.484], [3.939, 5.173, 5.107], [8.042, 10.459, 7.597], [7.034, 8.044, 7.474], [0.086, 0.824, 7.534], [4.993, 6.322, 7.176], [9.786, 8.22, 5.969], [7.77, 4.099, 6.59], [8.11, 8.861, 9.747], [9.235, 4.966, 8.81], [5.138, 0.029, 9.441], [6.305, 4.276, 5.932], [5.329, 0.082, 6.213], [9.222, 3.326, 11.316], [7.97, 1.132, 6.486], [10.423, 5.112, 7.718], [2.349, 8.505, 11.175], [6.645, 6.346, 16.933], [9.883, 7.129, 19.313], [5.76, 7.096, 22.862], [9.975, 0.129, 18.966], [7.523, 9.088, 17.676], [4.951, 0.083, 19.249], [2.069, 0.114, 19.252], [1.199, 6.305, 16.795], [8.522, 1.845, 21.1], [1.802, 8.842, 22.488], [4.388, 0.093, 21.389], [7.125, 7.003, 19.233], [9.636, 3.595, 21.389], [5.76, 5.449, 18.688], [5.8, 5.339, 20.906], [4.6, 3.568, 19.205], [4.142, 5.359, 17.367], [1.931, 7.084, 19.005], [8.202, 7.091, 22.914], [2.95, 0.092, 22.913], [3.273, 5.343, 21.101], [4.748, 1.712, 17.284], [0.509, 7.094, 22.86], [0.822, 7.223, 13.719], [5.76, 3.592, 22.864], [0.552, 8.841, 20.903], [2.95, 3.592, 22.916], [1.802, 5.342, 22.488], [8.201, 0.092, 22.912], [7.054, 8.841, 22.49], [8.89, 7.235, 15.582], [1.802, 1.84, 22.488], [10.036, 2.009, 17.027], [0.55, 5.343, 20.902], [8.056, 0.457, 15.375], [0.872, 8.851, 18.877], [7.022, 3.836, 18.574], [3.273, 1.844, 21.1], [8.524, 8.842, 21.099], [8.522, 5.344, 21.098], [8.511, 7.154, 17.724], [7.652, 1.462, 17.921], [2.946, 7.566, 15.373], [4.529, 8.838, 17.357], [8.201, 3.594, 22.916], [5.8, 1.834, 20.906], [6.967, 6.922, 15.036], [0.55, 1.834, 20.904], [3.468, 3.35, 17.133], [7.537, 3.707, 15.62], [7.053, 1.841, 22.49], [3.195, 7.171, 17.34], [3.389, 0.074, 17.755], [0.57, 5.395, 18.693], [0.786, 1.949, 18.697], [8.5, 3.444, 17.23], [4.387, 3.594, 21.392], [5.968, 2.025, 18.828], [2.95, 7.092, 22.914], [5.801, 8.84, 20.906], [2.213, 1.638, 17.194], [9.638, 0.093, 21.387], [7.053, 5.342, 22.49], [3.273, 8.842, 21.099], [0.51, 3.594, 22.858], [4.388, 7.094, 21.389], [5.76, 0.094, 22.862], [0.509, 0.093, 22.86], [5.821, 5.92, 13.857], [5.911, 8.669, 18.814], [10.047, 8.58, 17.351], [9.638, 7.093, 21.387], [9.356, 5.278, 17.527], [1.806, 3.825, 18.35], [9.959, 3.507, 19.273], [5.653, 3.635, 14.011], [4.212, 8.104, 13.598], [2.031, 9.087, 17.207], [0.6, 7.872, 15.422], [10.499, 9.73, 15.202], [4.576, 7.12, 19.237], [3.813, 3.508, 15.278], [8.979, 0.085, 16.871], [0.173, 2.867, 11.907], [6.037, 8.532, 14.765]]}, "structure_after_r2SCAN": {"cell_angstrom": [10.5, 10.5, 28.0], "elements": "O O O O Si O O Si O O O Si O O Si O O Si O O O O O O O O O O Si O Si O Si O O Si O Si O O O O Si O Si O O Si O O Si Si Si O O Si O O O O O Si Si O Si Si O Si Si Si O O O O O O O O O O O Hf Hf O Hf Hf O O O O O O O O O O O O O Hf O Hf O Hf O O O Hf O O O O Hf O O O O O Hf O Hf O Hf Hf Hf Hf Hf Hf Hf Hf O O O Hf Hf O O Hf O O O Hf O Hf O O O Nd Nd O U O O O U O O", "tags": "1011110101001111001100110100100110001000100101010101011100000001010010011121111122212121112221212222221212111222111122121121111121221222222211121111111111111", "positions_angstrom": [[1.289, 1.937, 9.754], [8.316, 8.392, 5.262], [4.916, 4.358, 11.962], [1.082, 0.394, 11.83], [1.399, 1.932, 11.392], [8.638, 4.734, 12.005], [6.318, 6.711, 5.084], [4.133, 1.178, 11.839], [1.421, 1.264, 5.338], [6.594, 0.665, 9.963], [6.534, 1.057, 5.763], [5.37, 5.598, 5.776], [4.832, 9.104, 10.009], [4.353, 5.165, 9.436], [8.535, 8.884, 11.281], [8.194, 2.174, 11.554], [9.181, 1.003, 5.404], [1.27, 0.757, 8.635], [7.792, 10.14, 12.002], [5.722, 1.623, 12.231], [0.269, 9.429, 5.539], [5.67, 9.144, 5.571], [8.16, 7.454, 12.032], [3.198, 7.434, 8.878], [2.613, 5.385, 7.379], [6.621, 5.849, 10.608], [7.86, 4.992, 7.94], [8.038, 2.604, 7.121], [5.051, 5.486, 10.882], [3.978, 0.631, 5.539], [2.709, 4.539, 5.995], [9.125, 6.18, 9.892], [3.639, 8.055, 10.297], [3.137, 3.019, 6.292], [5.168, 0.045, 7.836], [8.206, 8.943, 8.163], [1.173, 9.852, 9.397], [0.126, 0.5, 5.921], [1.202, 4.577, 5.402], [2.591, 0.856, 7.708], [2.87, 2.238, 12.032], [9.595, 8.329, 7.584], [6.825, 8.054, 5.845], [4.305, 6.94, 11.301], [2.78, 1.459, 6.207], [4.082, 1.024, 10.191], [8.992, 4.563, 5.6], [8.105, 6.05, 11.163], [10.44, 6.802, 5.61], [3.942, 10.33, 12.638], [10.389, 5.257, 6.083], [1.068, 9.517, 10.983], [3.793, 6.082, 8.219], [10.133, 8.869, 11.253], [9.387, 3.632, 9.716], [7.065, 1.028, 11.478], [3.939, 5.173, 5.107], [8.042, 10.459, 7.597], [7.034, 8.044, 7.474], [0.086, 0.824, 7.534], [4.993, 6.322, 7.176], [9.786, 8.22, 5.969], [7.77, 4.099, 6.59], [8.044, 8.842, 9.744], [9.235, 4.966, 8.81], [5.165, 0.092, 9.433], [6.305, 4.276, 5.932], [5.329, 0.082, 6.213], [9.257, 3.362, 11.314], [7.97, 1.132, 6.486], [10.423, 5.112, 7.718], [2.36, 8.54, 11.181], [6.838, 7.369, 16.76], [9.878, 8.511, 19.086], [5.787, 8.449, 22.648], [10.021, 1.475, 18.778], [7.494, 10.395, 17.366], [4.958, 1.43, 19.027], [2.108, 1.43, 19.032], [1.161, 7.704, 16.692], [8.55, 3.198, 20.885], [1.83, 10.195, 22.274], [4.416, 1.446, 21.175], [7.119, 8.373, 18.984], [9.663, 4.948, 21.174], [5.806, 6.776, 18.468], [5.828, 6.692, 20.692], [4.617, 4.894, 18.964], [4.164, 6.72, 17.158], [1.956, 8.47, 18.853], [8.229, 8.444, 22.7], [2.977, 1.445, 22.698], [3.301, 6.696, 20.886], [4.789, 3.041, 17.048], [0.536, 8.448, 22.646], [0.777, 8.567, 13.558], [5.787, 4.945, 22.649], [0.579, 10.194, 20.689], [2.978, 4.945, 22.702], [1.829, 6.695, 22.274], [8.228, 1.445, 22.698], [7.082, 10.194, 22.275], [9.089, 8.32, 15.354], [1.83, 3.193, 22.274], [10.034, 3.327, 16.798], [0.578, 6.696, 20.688], [7.768, 1.999, 15.141], [0.831, 10.221, 18.653], [7.052, 5.121, 18.442], [3.3, 3.197, 20.885], [8.552, 10.195, 20.885], [8.549, 6.696, 20.884], [8.51, 8.482, 17.485], [7.668, 2.772, 17.68], [2.869, 8.731, 15.197], [4.522, 10.171, 17.141], [8.228, 4.947, 22.702], [5.828, 3.187, 20.692], [7.308, 7.282, 14.769], [0.577, 3.187, 20.69], [3.483, 4.692, 16.974], [7.688, 5.14, 15.441], [7.08, 3.194, 22.276], [3.206, 8.517, 17.2], [3.393, 1.412, 17.529], [0.607, 6.756, 18.522], [0.769, 3.241, 18.48], [8.573, 4.774, 17.146], [4.415, 4.947, 21.178], [5.995, 3.336, 18.615], [2.978, 8.445, 22.699], [5.828, 10.193, 20.692], [2.228, 2.986, 17.003], [9.666, 1.446, 21.173], [7.08, 6.695, 22.276], [3.3, 10.196, 20.885], [0.537, 4.947, 22.644], [4.415, 8.447, 21.175], [5.788, 1.447, 22.648], [0.536, 1.446, 22.646], [5.93, 6.37, 13.668], [5.926, 10.034, 18.587], [10.008, 9.939, 17.098], [9.666, 8.446, 21.173], [9.41, 6.596, 17.396], [1.8, 5.178, 18.14], [9.953, 4.802, 19.058], [5.744, 4.201, 14.05], [4.378, 8.298, 13.535], [1.996, 10.427, 16.95], [0.622, 9.18, 15.246], [10.168, 11.188, 15.037], [4.611, 8.467, 19.011], [3.873, 4.784, 15.121], [8.921, 1.411, 16.456], [0.222, 2.948, 11.902], [6.23, 8.84, 14.553]]}, "notes_on_the_results": {"known_limit": "Where our DFT code holds a lanthanide's 4f shell in the core, it uses pslibrary's PAW files with an added f projector. That projector was set by agreement with VASP, so a repeat in VASP isn't wholly independent. "}, "run_times": ["melt and quench of 2 cells with the learned potential PET-MAD, 64 runs (157 atoms): 1,991 to 5,179 s each on 4 vCPUs (AMD EPYC, Intel Xeon).", "r²SCAN relaxation in our DFT code, 126 runs (157 atoms): 367 to 2,082 s each on 16 vCPUs (AMD EPYC, Intel Xeon).", "HSE06 single point in our DFT code, 4 runs (157 atoms): 545 to 947 s each on 16 vCPUs (AMD EPYC)."]}